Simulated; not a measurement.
{"formula": "C4H2CoN2O5S", "space_group": "P2_1", "property": "relaxed structure and formation energy", "method": {"name": "r²SCAN+rVV10", "program": "dft", "known_error": "On molecular and organic crystals with hydrogen in our tests, none with a Hubbard U, it put 14 formation energies 0.1 eV per atom below their measured enthalpies, and made volumes 5% too small, on average. Its competing phases and elements may have used any of our builds. Put on one zero, their energies agreed within 0.13 meV per atom in nine of ten, but about one magnetic run in fifty ended in another state."}, "notes": ["A learned potential took the relaxation's first steps, and DFT finished it. No distortion of lower symmetry was looked for, except any that an order of spins or orbitals brings, so the crystal may be unstable against one.", "The hull is built from a list of measured and predicted phases of these elements, in the same method. Most of those were relaxed by a learned potential and then loosely by DFT, which in a few left the potential's cell as it was.", "In our tests the cohesive energies of 22 transition metals missed by 0.4 eV per atom on average, and a compound carries its elements' errors in proportion.", "An organic compound can lie far above the hull and still keep, since its bonds change only over high barriers.", "The groups are judged by their atoms' distances, and leave out bonds to metals.", "A label such as Co1 counts that element's sites, in the structure's order.", "Our list of phases has no other structure of this formula, so none was compared.", "Without a U, the gap in r²SCAN+rVV10 of a compound with moments on an open d shell can be several times too narrow.", "r²SCAN+rVV10 can choose the wrong magnetic order, or give one to a crystal that really has none."], "structure": {"cell": {"a": 6.995, "b": 6.993, "c": 13.214, "beta": 91.13}, "sites": [["Co", "2a", 0.2024, 0, 0.3189], ["Co", "2a", 0.2755, -0.0008, 0.8204], ["C", "2a", 0.1013, 0.3167, 0.1911], ["C", "2a", 0.1909, 0.1767, 0.1205], ["C", "2a", 0.2108, 0.3402, 0.9382], ["C", "2a", 0.2267, 0.1836, 0.0157], ["C", "2a", 0.398, 0.0688, 0.511], ["C", "2a", 0.4153, 0.0627, 0.6177], ["C", "2a", 0.4278, 0.6279, 0.3106], ["C", "2a", 0.4539, 0.5845, 0.5691], ["O", "2a", 0.0084, 0.4528, 0.1539], ["O", "2a", 0.0715, 0.4165, 0.6797], ["O", "2a", 0.1185, 0.2763, 0.284], ["O", "2a", 0.189, 0.5091, 0.9629], ["O", "2a", 0.2313, 0.2832, 0.8471], ["O", "2a", 0.2819, 0.5839, 0.5459], ["O", "2a", 0.2956, 0.7249, 0.3463], ["O", "2a", 0.3525, 0.7231, 0.8245], ["O", "2a", 0.4523, 0.5885, 0.2186], ["O", "2a", 0.4786, 0.0872, 0.34], ["N", "2a", 0.2199, 0.0317, 0.4786], ["N", "2a", 0.2304, 0.006, 0.161], ["N", "2a", 0.2525, 0.0108, 0.661], ["N", "2a", 0.2907, 0.0171, 0.9811], ["H", "2a", 0.1384, 0.3859, 0.7439], ["H", "2a", 0.1572, 0.4915, 0.6355], ["H", "2a", 0.2837, 0.6337, 0.8694], ["H", "2a", 0.3999, 0.6578, 0.7639], ["S", "2a", 0.0856, 0.9827, 0.5742], ["S", "2a", 0.3042, 0.8619, 0.0728]], "relaxed_in": "r²SCAN+rVV10", "before_relaxation": {"source": "a measured one from the Crystallography Open Database", "space_group": "P2_1", "cell": {"a": 7.102, "b": 7.097, "c": 13.38, "beta": 90.81}, "sites": [["Co", "2a", 0.2093, 0, 0.3193], ["Co", "2a", 0.2694, 0.0014, 0.8201], ["C", "2a", 0.103, 0.3112, 0.1903], ["C", "2a", 0.1965, 0.1742, 0.1204], ["C", "2a", 0.2099, 0.3372, 0.9389], ["C", "2a", 0.228, 0.181, 0.0162], ["C", "2a", 0.3975, 0.0683, 0.5125], ["C", "2a", 0.4109, 0.0664, 0.6186], ["C", "2a", 0.4346, 0.6313, 0.3099], ["C", "2a", 0.4529, 0.5808, 0.5678], ["O", "2a", 0.0069, 0.4383, 0.1516], ["O", "2a", 0.0632, 0.4197, 0.6807], ["O", "2a", 0.1208, 0.2745, 0.282], ["O", "2a", 0.2008, 0.5024, 0.9645], ["O", "2a", 0.2151, 0.2803, 0.8489], ["O", "2a", 0.2875, 0.5739, 0.5438], ["O", "2a", 0.3038, 0.7265, 0.3447], ["O", "2a", 0.3479, 0.7263, 0.8204], ["O", "2a", 0.4602, 0.5913, 0.2198], ["O", "2a", 0.4823, 0.0893, 0.3436], ["N", "2a", 0.2233, 0.03, 0.4799], ["N", "2a", 0.239, 0.0077, 0.1596], ["N", "2a", 0.2499, 0.0197, 0.6599], ["N", "2a", 0.292, 0.0187, 0.9816], ["H", "2a", 0.109, 0.3786, 0.7361], ["H", "2a", 0.141, 0.4686, 0.6409], ["H", "2a", 0.271, 0.6616, 0.8543], ["H", "2a", 0.384, 0.6816, 0.765], ["S", "2a", 0.0881, 0.9877, 0.5741], ["S", "2a", 0.3105, 0.8654, 0.0722]]}}, "values": {"formation_energy_eV_per_atom": -0.689, "energy_above_hull_meV_per_atom": 186, "cohesive_energy_eV_per_atom": 5.18, "band_gap_eV": 1.62, "gap_is_direct": false, "least_direct_gap_eV": 1.63, "density_g_per_cm3": 2.56, "volume_Å3_per_atom": 10.77, "magnetic_order": "antiferromagnetic", "kind_of_order_is_decided_in_this_method": true, "net_moment_μB_per_formula_unit": 0.0, "covalent_groups_of_non_metals_per_formula_unit": {"C4N2O4S": 1, "H2O": 1}, "dimensions_of_bonding": 3, "is_polar": true, "nearest_neighbours_Å": {"O–H": 0.98, "C–O": 1.24, "C–N": 1.33, "N–S": 1.63, "Co–O": 2.0}, "neighbours": {"Co1 and Co2": "4 O at 2.00 to 2.08 Å and 2 N at 2.10 to 2.13 Å [CoO₄N₂ octahedron, angles 77 to 102°]", "C1, C3, C7 and C8": "2 O at 1.24 to 1.28 Å (124 to 127° apart) and 1 C at 1.50 to 1.51 Å", "C2, C4, C5 and C6": "1 N at 1.33 Å and 2 C at 1.41 to 1.51 Å", "O1, O3, O5, O7, O9 and O10": "1 C at 1.25 to 1.28 Å and 1 Co at 2.04 to 2.08 Å (C–O–Co 117 to 132°)", "O2 and O8": "2 H at 0.98 to 0.99 Å (110 to 112° apart) and 1 Co at 2.00 Å", "O4 and O6": "1 C at 1.24 Å", "N1, N2, N3 and N4": "1 C at 1.33 Å, 1 S at 1.63 Å (C–N–S 109 to 110°) and 1 Co at 2.10 to 2.13 Å", "H1, H2, H3 and H4": "1 O at 0.98 to 0.99 Å, facing 1 O at 1.62 to 1.70 Å (O–H···O 166 to 169°)", "S1 and S2": "2 N at 1.63 Å (96° apart)"}, "lowest_mixture_of_other_formulas": [{"formula": "C3H3O3N3", "space_group": "C2/c", "share_of_atoms": 0.533, "formation_energy_eV_per_atom": -0.711, "structure_is_from": "the Materials Project"}, {"formula": "CoCO3", "space_group": "R-3c", "share_of_atoms": 0.167, "formation_energy_eV_per_atom": -1.426, "structure_is_from": "the Materials Project"}, {"formula": "CO2", "space_group": "Pa-3", "share_of_atoms": 0.15, "formation_energy_eV_per_atom": -1.384, "structure_is_from": "the Materials Project"}, {"formula": "CoS2", "space_group": "Pa-3", "share_of_atoms": 0.1, "formation_energy_eV_per_atom": -0.504, "structure_is_from": "the Materials Project"}, {"formula": "C", "share_of_atoms": 0.05}], "energy_above_that_mixture_meV_per_atom": 186}, "measured": ["Measured at an unlisted temperature: a = 7.102 Å, b = 7.097 Å, c = 13.380 Å and β = 90.81° (Li et al., Chemical communications (Cambridge, England), 2007; COD 7101938). The relaxed volume is 4.2% smaller. In the measured cell, the relaxed fractional coordinates put every atom but H within 0.12 Å of its measured place, and every H within 0.30 Å. A measured place of H is often rough, above all where it was found with X-rays, which hardly see H and put it too near the atom that it is bonded to."], "notes_on_the_results": {"notes": ["Without a learned potential's first steps, DFT ends in a similar structure, which isn't clearly lower.", "The formation energy is relative to ferromagnetic fcc Co (lower in r²SCAN+rVV10 than its usual form), graphite, O₂ molecules, N₂ molecules, H₂ molecules and orthorhombic S₈.", "The band gap is indirect, from the zone-boundary point k = (0.5, 0.5, −0.5) to the zone-boundary point k = (0.5, 0, −0.5). The least direct gap lies at the zone-boundary point k = (0.5, 0.5, −0.5). Here k is in the reciprocal axes of the conventional cell."]}, "run_times": {"relaxation_and_ground_state": ["The learned potential PET-OMat, first guess at the structure, which DFT may not use (60 atoms): 30 s on 4 vCPUs (AMD EPYC).", "r²SCAN+rVV10 single point, 58 runs: from 8 s (60 atoms, 18 k-points, light settings) to 1.9 min (60 atoms, 64 k-points, spin-polarised) on 16 vCPUs, summing to 42 min.", "r²SCAN+rVV10 relaxation, 3 runs (60 atoms, spin-polarised): from 46 s (8 k-points, 8 steps) to 76 s (18 k-points, 7 steps) on 16 vCPUs (AMD EPYC), summing to 3.3 min.", "r²SCAN+rVV10 single point with band energies, 2 runs (60 atoms, 64 k-points, spin-polarised): 3.0 min (bands at 42 k-points) and 3.5 min (bands at 100 k-points) on 16 vCPUs (AMD EPYC).", "Together these used 14 vCPU-hours."]}}